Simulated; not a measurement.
{"formula": "Fe2As", "space_group": "P4/nmm", "property": "the thermal expansion, the Grüneisen parameter, and the volume and bulk modulus when warm", "method": {"name": "quasi-harmonic phonons, starting from the crystal as relaxed in r²SCAN", "program": "The DFT code; the learned potential PET-OMat", "settings": {"functional": "PBEsol", "axes": false}, "run_in": "PBEsol", "by_quantity": ["bulk modulus: PBEsol, Reuss's bound at 300 K, on the crystal relaxed again in that", "Grüneisen parameter: PBEsol, quasi-harmonic to first order, at 300 K, on the crystal relaxed again in that; relaxed again to an a axis 7% shorter than its ground state's", "heat capacity: PBEsol, quasi-harmonic to first order, at constant pressure, with the electrons' part, if any, at 300 K, on the crystal relaxed again in that; relaxed again to an a axis 7% shorter than its ground state's", "linear thermal expansion: PBEsol, quasi-harmonic to first order, at 300 K, on the crystal relaxed again in that; relaxed again to an a axis 7% shorter than its ground state's; a mean over directions", "mean linear thermal expansion: PBEsol, quasi-harmonic to first order, on the crystal relaxed again in that; relaxed again to an a axis 7% shorter than its ground state's; a mean over directions"], "in_general": "Phonons at a few wavevectors are calculated with the crystal pulled and pushed, after relaxing it in the chosen functional. Grüneisen's relation gives the expansion, at the volume of 0 K. Further anharmonicity and magnetic disorder are left out. For 50 simple crystals at 300 K, PBEsol and r²SCAN were typically 5–10% off measurement, and one time in ten a quarter off (Adachi, 2009; Corruccini and Gniewek, 1961; others). The DFT code gives the forces and stresses. Our own scripts take the compliance and the phonons by finite differences, and sum over the modes. Learned potentials, on structures that they relaxed, usually guide the choice of wavevectors and swelling.", "caveats": ["Learned potentials only chose its wavevectors and screened its stability.", "Here the full approximation takes each frequency as a straight line in the strain. In our test on seven cubic crystals, a fifth to a third of its rise over the first-order value came from that simplification.", "This first-order formula was chosen here over the full quasi-harmonic one because it matched measured expansions better, and this crystal may have been among those compared."]}, "caution": "Some of these results are doubtful; see the notes after them.", "structure": {"origin_choice": 2, "cell": {"a": 3.83, "c": 5.72}, "sites": [["Fe", "2a", 0.75, 0.25, 0], ["Fe", "2c", 0.25, 0.25, 0.2793], ["As", "2c", 0.25, 0.25, 0.7186]], "relaxed_in": "r²SCAN", "starting_structure": "a measured one from the Crystallography Open Database"}, "values": {"mean_linear_thermal_expansion_at_300_K_by_PBEsol_in_10⁻⁶/K": "12.7 (relaxed again to an a axis 7% shorter than its ground state's)", "mean_linear_thermal_expansion_from_300_to_1000_K_by_PBEsol_in_10⁻⁶/K": "13.7 (relaxed again to an a axis 7% shorter than its ground state's)", "mean_Grüneisen_parameter_at_300_K_by_PBEsol": "1.9 (relaxed again to an a axis 7% shorter than its ground state's)", "thermal_pressure_coefficient_at_300_K_by_PBEsol_in_MPa/K": "6.08 (relaxed again to an a axis 7% shorter than its ground state's)", "Reuss_bulk_modulus_at_300_K_by_PBEsol_in_GPa": "153.0 (and 164.3 at 0 K without vibrations)", "heat_capacity_at_constant_pressure_at_300_K_by_PBEsol_in_J/(K·mol_of_atoms)": "24.1 (relaxed again to an a axis 7% shorter than its ground state's)", "volume_at_300_K_with_vibrations_by_PBEsol_in_Å³_per_atom": "12.33 (and 12.17 without them)", "mean_linear_thermal_expansion_at_300_K_in_the_full_quasi-harmonic_approximation_by_PBEsol_in_10⁻⁶/K": 13.8, "share_of_the_positive_part_of_the_expansion_at_300_K_that_modes_with_a_negative_Grüneisen_parameter_cancel_by_PBEsol_in_%": 1}, "notes_on_the_results": {"notes": ["Thermal expansion, quasi-harmonic to first order, in the DFT code with PBEsol, after relaxing the crystal again in that method, to 12.17 Å³ per atom (13% less than in r²SCAN, with a 7% shorter). Its largest moment there is 2.00 μB, where r²SCAN gave 2.94. The phonons are frozen waves at 6 special wavevectors, in supercells of up to 36 atoms, with the crystal pulled and pushed by up to 0.8%. As a check, a set that samples the zone more coarsely (one special wavevector, in a supercell of 48 atoms) gives a mean coefficient of 12.4 × 10⁻⁶/K and a mean Grüneisen parameter of 1.85. Both sets were chosen by the learned potential PET-OMat, which gives 15.5 × 10⁻⁶/K for the mean coefficient, on a structure that the potential relaxed and DFT didn't.", "Structure in PBEsol: {\"group\": \"P4/nmm\", \"origin\": 2, \"cell\": {\"a\": 3.554, \"c\": 5.78}, \"sites\": [[\"Fe\", \"2a\", 0.75, 0.25, 0], [\"Fe\", \"2c\", 0.25, 0.25, 0.3293], [\"As\", \"2c\", 0.25, 0.25, 0.7331]]} Neighbours: Fe1 has 4 As at 2.35 Å and 8 Fe (4 at 2.51 and 4 at 2.60 Å) [FeAs₄ tetrahedron, angles 98 to 115°]. Fe2 has 5 As (1 at 2.33 and 4 at 2.54 Å) and 4 Fe at 2.60 Å. As has 9 Fe (1 at 2.33, 4 at 2.35 and 4 at 2.54 Å).", "At 300 K the mean linear coefficient is 12.7 × 10⁻⁶/K. The mean coefficient is 7.6 at 100 K, 11.5 at 200 K, 13.2 at 400 K, 13.5 at 500 K, 13.9 at 700 K, 14.2 at 1000 K and 14.5 at 1300 K, and averages 13.7 from 300 to 1000 K. The modes and the stiffness are kept as at 0 K, so a real crystal's coefficient usually rises further when hot.", "At 300 K the coefficient is the mean Grüneisen parameter, 1.90, times the heat capacity, 3.20 J/(K cm³), over three times the bulk modulus, 159.5 GPa by Reuss's bound, all at the volume that zero-point motion gives at 0 K. The first two multiply to the thermal pressure coefficient, by which the pressure rises at fixed volume: 6.08 MPa/K. The full quasi-harmonic approximation, which lets the crystal soften as it swells, gives 13.8 × 10⁻⁶/K, which is no surer. Here the full approximation takes each frequency as a straight line in the strain. In our test on seven cubic crystals, a fifth to a third of its rise over the first-order value came from that simplification.", "The lowest third of the modes, at 114 cm⁻¹ on average and with 62% of their kinetic energy on Fe, have a Grüneisen parameter of 1.95, and add 4.5 × 10⁻⁶/K to the mean coefficient. For the middle third (189 cm⁻¹, 69% on Fe) those are 2.09 and 4.6, and for the highest (291 cm⁻¹, 69% on Fe) 1.69 and 3.4. In the coarser set of wavevectors the parameters differ from these by up to 0.10, and the frequencies by up to 3%. The electrons add 0.2 × 10⁻⁶/K to the mean coefficient. Modes with a negative Grüneisen parameter cancel under 1% of what the rest adds. In the coarser set that share is 0%.", "Zero-point motion changes the static crystal's volume by +0.56%, and warming to 300 K by a further +0.76%, which makes 12.33 Å³ per atom. That takes the bulk modulus from the static crystal's 164.3 GPa to 153.0. The heat capacity at 300 K is 23.6 J/(K·mol of atoms) at constant volume, and 24.1 at constant pressure. Of each, 0.7 is the electrons'.", "The calculated modes' frequencies follow, in cm⁻¹ at the volume of 0 K, with each one's Grüneisen parameter under an even pressure in brackets. At q = (0, 0, 1/6), which stands for 7.4% of the zone: 2 × 17 (−0.89), 59 (1.20), 2 × 123 (1.02), 158 (2.47), 2 × 168 (2.65), 2 × 179 (2.70), 233 (1.86), 237 (2.11), 2 × 248 (1.13), 264 (2.60), 317 (1.70), 2 × 322 (1.54). At Z, which stands for 3.7% of the zone: 2 × 37 (−1.00), 2 × 112 (1.19), 145 (2.01), 159 (1.41), 2 × 177 (2.22), 2 × 181 (2.98), 186 (2.73), 233 (1.90), 2 × 248 (1.22), 275 (2.51), 318 (1.89), 2 × 322 (1.52). At q = (1/3, 0, 1/6), which stands for 29.6% of the zone: 69 (2.42), 84 (3.11), 131 (1.95), 133 (2.76), 146 (1.72), 149 (2.88), 154 (1.83), 160 (2.22), 175 (2.52), 182 (2.26), 219 (1.56), 244 (2.27), 258 (2.08), 264 (1.25), 288 (1.53), 299 (1.83), 305 (1.50), 327 (1.62). At q = (1/3, 0, 1/2), which stands for 14.8% of the zone: 82 (3.90), 94 (2.14), 105 (1.41), 137 (2.10), 141 (3.04), 153 (2.35), 160 (1.51), 179 (2.83), 180 (1.44), 182 (2.03), 207 (2.42), 236 (2.17), 251 (2.07), 263 (1.25), 295 (1.73), 304 (1.72), 304 (1.47), 327 (1.59). At q = (1/3, 1/3, 1/6), which stands for 29.6% of the zone: 97 (0.35), 100 (2.64), 110 (1.51), 123 (2.47), 131 (1.57), 145 (2.32), 149 (1.70), 164 (2.02), 188 (1.80), 193 (2.47), 199 (0.98), 234 (2.16), 238 (2.46), 259 (1.51), 291 (1.68), 293 (1.68), 327 (1.75), 337 (1.65). At q = (1/3, 1/3, 1/2), which stands for 14.8% of the zone: 100 (0.76), 102 (1.48), 103 (3.44), 120 (1.63), 122 (2.64), 137 (1.35), 143 (2.80), 154 (1.98), 186 (1.62), 199 (0.98), 204 (1.93), 234 (2.53), 246 (2.63), 256 (1.39), 294 (1.74), 297 (1.75), 325 (1.62), 334 (1.57). Here q is in the reciprocal axes of the conventional cell.", "In DFT the crystal is stable at the wavevectors that were calculated, near the volume that zero-point motion gives it, and hasn't been tested elsewhere. The electrons are smeared by 0.25 eV, which can hide an instability that comes from states near the Fermi level. The crystal is stable throughout the zone in the learned potential PET-OMat, on a structure that the potential relaxed and DFT didn't. Left out are defects, melting and other changes of phase, and any anharmonicity beyond the modes' shift with strain. The spins keep their order at 0 K, so what its loss does to the volume, which makes Invar and other magnets shrink, is left out too.", "In PBEsol the crystal relaxed again to an a axis 7% shorter than its ground state's. So a difference from a value for the ground state's structure may be partly the structure's."], "on_the_method": {"caveats": ["In PBEsol the crystal relaxed again to an a axis 7% shorter than its ground state's. So a difference from a value for the ground state's structure may be partly the structure's."]}}, "run_times": {"this_calculation": ["PBEsol single point, 14 runs (12 atoms, spin-polarised): from 9 s (50 k-points) to 55 s (588 k-points) on 4 vCPUs (Intel Xeon), summing to 9.8 min.", "PBEsol single point, 54 runs (spin-polarised): from 16 s (12 atoms, 196 k-points) to 3.2 min (36 atoms, 72 k-points) on 16 vCPUs, summing to 77 min.", "PBEsol relaxation, 2 runs (12 atoms, 256 k-points, spin-polarised): 6 s (2 steps) and 21 s (9 steps) on 16 vCPUs (Intel Xeon).", "The learned potential PET-OMat, relaxation, and quasi-harmonic phonons in supercells (6-atom unit cell): 41 s on 4 vCPUs (AMD EPYC).", "Together these used 21 vCPU-hours."]}}